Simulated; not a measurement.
{"property": "hyperfine couplings of a paramagnetic defect, as ESR and ENDOR would see them", "host": "α-quartz SiO₂", "formula": "SiO2", "defect": "P on a site of Si next to a vacancy of O", "symbol": "P_Si–v_O", "charge": 0, "spin_S": "1/2", "method": "Every coupling is calculated by DFT, and not measured, in the plane-wave PAW program VASP 6.6.1 (a patched build), with the tensors as in Szász, Hornos, Marsman and Gali (Phys. Rev. B 88, 075202). Each is under its method's name: the screened hybrid HSE06; DD-PBE0, an unscreened hybrid with a share of 1/ε∞ = 0.417 of exact exchange (with ε∞ from r²SCAN in our DFT code); the meta-GGA r²SCAN; or the GGA PBEsol. With less exact exchange a trapped carrier tends to spread further. The cell has 144 sites, on r²SCAN's lattice from our DFT code, with the Γ point alone, a cutoff of 400 eV and the PAW files O, P_GW and Si_GW. The starting structure and the spin came from an earlier search over sites, shapes and spins, in r²SCAN and HSE06 in our DFT code. HSE06 relaxed it at that spin, aiming at forces under 0.05 eV/Å. Each method was then made self-consistent at that one structure and spin, from HSE06's orbitals. The contact term includes VASP's perturbative term for the core's polarisation at O, which VASP finds with a GGA's potential in every method. It leaves out the frozen core's polarisation at P and Si. The calculation is scalar-relativistic, with no spin–orbit coupling, and so has no g shift and no orbital term. It has no vibrations either. Nuclear spins, moments and abundances are from EasySpin's table, after Stone (IAEA INDC(NDS)-0658 and 0650).", "lab_check": "For nuclei other than transition-metal guests' own, the method passed its check against 73 measured couplings of 45 centres: HSE06's median error in a coupling's size was 7%, with 65 within 30%. DD-PBE0's was 7%, r²SCAN's 10% and PBEsol's 19%. HSE06's median error in 16 measured quadrupole couplings' sizes was 8%, and 58 of 71 centres had the point group of their source's model. Signs weren't checked, and many of the measured values were read from abstracts or from others' tables. Another 8 measured centres have no finished calculation.", "known_error": "In tests in HSE06 on a few centres, the largest coupling of the atom with the most spin changed by up to 7% in a cell twice as large (5 centres, in SiC, AlN, Si₃N₄ and HfO₂), by up to 3% with a higher cutoff and finer grids (9 centres), and by under 1% when relaxed further (10). In the first two of those tests, weaker couplings changed by up to 11% and 6%. All of those were at the Γ point. For five more centres in smaller cells of InGaZnO₄, In₂O₃ and ZnO, three of them at a mean-value point, the higher cutoff and finer grids changed none by over 4%. In narrower gaps the spin reaches further, and the errors are larger: for Se⁺ in Si, in PBEsol, 512 sites on a mesh changed the nearest Si's coupling by about 20%, and a weaker one by over a factor of two. Each PAW file was tested on a few small radicals or free ions, against all-electron X2C in PySCF in the same functional, with the coupling's operator by our own code. Each isotope below has VASP's error in a for the worst test with s-like spin, and for the worst with pure p or d spin, whose a comes from polarisation alone, where there was such a test. Those errors are percentages of the all-electron HSE06 value, and a positive one lies on the side away from zero. With p or d spin, much of r²SCAN's and PBEsol's difference from HSE06 in a is this error in the core's treatment, so b and the atoms' spins compare the functionals more fairly. The field gradients weren't tested in that way. Quadrupole couplings of B, Zn, Ga, Ge and In may be somewhat off. Searching 61 defects again, with three times the random moves, found a lower state at 7 of their 183 stable charges (4%).", "definitions": "Couplings are for H = S·A·I, with the state's whole spin S, and include the sign of the isotope's magnetic moment. The isotropic part a is the contact term. The axial part b is half of the dipolar principal value of largest size, so an axial tensor has a + 2b along its axis and a − b across it. At g = 2, 28.0 MHz splits a line by 1 mT. Vzz is the electric field gradient's principal value of largest size, and η is |Vxx − Vyy|/|Vzz|. In the methods other than HSE06, b and Vzz are from the principal values whose axes lie nearest to HSE06's. An atom's spin is the net spin, in electrons, of all the space that is nearer to it than to any other atom, so a vacancy's is shared among its neighbours. The parts by angular momentum are those within its PAW sphere, which misses much of a diffuse orbital and can take in some of a neighbour's. Places are in Å from the defect's middle. They and the axes are in the Cartesian frame of the primitive cell below. A small v is a vacancy.", "structure_in_HSE06": {"in_words": "One P lies 0.46 Å from a 4-fold site of Si, with 3 O at 1.60 to 1.64 Å. A 2-fold site of O is empty, 1.29 Å from the P.", "atoms_as_element_x_y_z_spin": ["P 0.32 0.11 -0.55 0.28", "Si -1.65 0.25 1.16 0.42", "O 1.65 0.46 0.26 0.02", "O 0.01 1.57 -1.15 0.01", "O 0.94 -0.54 -1.92 0.09"]}, "spin_on_all_atoms_by_element": {"HSE06": {"O": 0.28, "P": 0.28, "Si": 0.43}, "DD-PBE0": {"O": 0.28, "P": 0.28, "Si": 0.44}, "r²SCAN": {"O": 0.29, "P": 0.28, "Si": 0.43}, "PBEsol": {"O": 0.3, "P": 0.29, "Si": 0.41}}, "isotopes": {"³¹P": {"I": "1/2", "γ/2π_MHz/T": 17.251, "natural_abundance_percent": 100.0, "tests_on_radicals": {"with s-like spin": {"all_electron_a_in_HSE06_MHz": 1159, "VASP's_error_percent": {"HSE06": 2, "r²SCAN": -4, "PBEsol": 3}}, "with pure p spin": {"all_electron_a_in_HSE06_MHz": 131, "VASP's_error_percent": {"HSE06": 14, "r²SCAN": -21, "PBEsol": 31}}, "VASP's_error_in_b_in_HSE06_percent": -1}}, "²⁹Si": {"I": "1/2", "γ/2π_MHz/T": -8.465, "natural_abundance_percent": 4.6832, "tests_on_radicals": {"with s-like spin": {"all_electron_a_in_HSE06_MHz": -416, "VASP's_error_percent": {"HSE06": 1, "r²SCAN": -5, "PBEsol": 2}}, "with pure p spin": {"all_electron_a_in_HSE06_MHz": -145, "VASP's_error_percent": {"HSE06": 3, "r²SCAN": -15, "PBEsol": 8}}, "VASP's_error_in_b_in_HSE06_percent": -1}}, "¹⁷O": {"I": "5/2", "γ/2π_MHz/T": -5.774, "Q_barn": -0.0256, "natural_abundance_percent": 0.038, "tests_on_radicals": {"with s-like spin": {"all_electron_a_in_HSE06_MHz": -275, "VASP's_error_percent": {"HSE06": 3, "r²SCAN": 15, "PBEsol": 6}}, "with pure p spin": {"all_electron_a_in_HSE06_MHz": -58.8, "VASP's_error_percent": {"HSE06": 5, "r²SCAN": 69, "PBEsol": 19}}, "VASP's_error_in_b_in_HSE06_percent": 2}}}, "about_the_shells": "No symmetry was imposed on the runs. The approximate point group has those of the crystal's operations that keep the nearby atoms within 0.07 Å (0.2 Å in a flexible network, if its bonds match), and the main spins and their couplings within 15%, in HSE06 or on a mesh if one was run. Spins and tensors are averaged over it, since the supercell and its k-point often have less symmetry than the defect. Where they split like nuclei by more than that, the group found is too low. A shell is the nuclei of one element that lie about as far from the defect's middle and whose principal values match within about 5% of the largest, by symmetry or by chance. Its values are their mean, and its place, neighbours and axis are those of one of them. Only the defect's own atoms, those with the most spin and the most strongly coupled are given, and none that lies nearly as close to the defect's image in the next cell. The values are for one frozen structure, whose spin can be gathered on fewer atoms than ESR finds. A real centre that hops or tunnels between like distortions shows their average, and one on another of the host's sites may differ.", "approximate_point_group": "C1", "shells": [{"nucleus": "³¹P", "count": 1, "role": "the defect's own", "place_Å": "0.32 0.11 -0.55", "from_the_nearest_atom_with_the_most_spin_Å": 2.62, "neighbours": "3 O at 1.60 to 1.64 Å", "spin_on_each_atom": {"HSE06": 0.284, "DD-PBE0": 0.283, "r²SCAN": 0.284, "PBEsol": 0.287}, "spin_in_its_sphere_in_HSE06": {"s": 0.076, "p": 0.083, "d": 0.024}, "isotropic_a_MHz": {"HSE06": 1712, "DD-PBE0": 1739, "r²SCAN": 1680, "PBEsol": 1673}, "axial_b_MHz": {"HSE06": 85.2, "DD-PBE0": 91.6, "r²SCAN": 85.0, "PBEsol": 72.9}, "principal_values_in_HSE06_MHz": [1882, 1659, 1595], "axis_of_b_in_HSE06": "0.46 0.89 0.05"}, {"nucleus": "²⁹Si", "count": 1, "role": "the one with the most spin in HSE06", "place_Å": "-1.65 0.26 1.16", "neighbours": "3 O at 1.64 Å", "spin_on_each_atom": {"HSE06": 0.417, "DD-PBE0": 0.428, "r²SCAN": 0.414, "PBEsol": 0.389}, "spin_in_its_sphere_in_HSE06": {"s": 0.104, "p": 0.114, "d": 0.011}, "isotropic_a_MHz": {"HSE06": -981, "DD-PBE0": -1009, "r²SCAN": -974, "PBEsol": -922}, "axial_b_MHz": {"HSE06": -40.3, "DD-PBE0": -42.4, "r²SCAN": -40.0, "PBEsol": -36.0}, "principal_values_in_HSE06_MHz": [-1061, -942, -939], "axis_of_b_in_HSE06": "0.96 0.06 -0.29"}, {"nucleus": "¹⁷O", "count": 1, "place_Å": "0.94 -0.54 -1.92", "from_the_nearest_atom_with_the_most_spin_Å": 4.11, "neighbours": "1 Si at 1.62 Å and 1 P at 1.64 Å", "spin_on_each_atom": {"HSE06": 0.094, "DD-PBE0": 0.093, "r²SCAN": 0.097, "PBEsol": 0.096}, "spin_in_its_sphere_in_HSE06": {"s": 0.01, "p": 0.068}, "isotropic_a_MHz": {"HSE06": -90.8, "DD-PBE0": -94.1, "r²SCAN": -97.2, "PBEsol": -86.3}, "core's_part_of_a_in_HSE06_MHz": 11.0, "axial_b_MHz": {"HSE06": -15.4, "DD-PBE0": -15.5, "r²SCAN": -16.1, "PBEsol": -15.0}, "principal_values_in_HSE06_MHz": [-122, -76.1, -74.5], "axis_of_b_in_HSE06": "-0.63 -0.22 0.75", "quadrupole_coupling_eQVzz/h_MHz": {"HSE06": -6.63, "DD-PBE0": -6.79, "r²SCAN": -6.39, "PBEsol": -6.24}, "η_in_HSE06": 0.3}, {"nucleus": "¹⁷O", "count": 1, "place_Å": "-1.80 1.34 2.39", "from_the_nearest_atom_with_the_most_spin_Å": 1.64, "neighbours": "2 Si at 1.61 to 1.64 Å", "spin_on_each_atom": {"HSE06": 0.076, "DD-PBE0": 0.075, "r²SCAN": 0.077, "PBEsol": 0.078}, "spin_in_its_sphere_in_HSE06": {"s": 0.006, "p": 0.054}, "isotropic_a_MHz": {"HSE06": -48.5, "DD-PBE0": -50.1, "r²SCAN": -53.2, "PBEsol": -47.2}, "core's_part_of_a_in_HSE06_MHz": 9.28, "axial_b_MHz": {"HSE06": -12.6, "DD-PBE0": -12.7, "r²SCAN": -13.0, "PBEsol": -12.3}, "principal_values_in_HSE06_MHz": [-73.7, -36.6, -35.2], "axis_of_b_in_HSE06": "0.68 -0.37 -0.63", "quadrupole_coupling_eQVzz/h_MHz": {"HSE06": -4.61, "DD-PBE0": -4.71, "r²SCAN": -4.35, "PBEsol": -4.35}, "η_in_HSE06": 0.47}, {"nucleus": "¹⁷O", "count": 1, "place_Å": "-2.16 -1.18 1.79", "from_the_nearest_atom_with_the_most_spin_Å": 1.64, "neighbours": "2 Si at 1.62 to 1.64 Å", "spin_on_each_atom": {"HSE06": 0.022, "DD-PBE0": 0.022, "r²SCAN": 0.021, "PBEsol": 0.023}, "spin_in_its_sphere_in_HSE06": {"s": 0.005, "p": 0.013}, "isotropic_a_MHz": {"HSE06": -42.1, "DD-PBE0": -41.8, "r²SCAN": -41.4, "PBEsol": -42.5}, "core's_part_of_a_in_HSE06_MHz": 1.49, "axial_b_MHz": {"HSE06": -3.2, "DD-PBE0": -3.24, "r²SCAN": -3.18, "PBEsol": -3.07}, "principal_values_in_HSE06_MHz": [-48.5, -39.0, -38.8], "axis_of_b_in_HSE06": "0.79 0.58 -0.20", "quadrupole_coupling_eQVzz/h_MHz": {"HSE06": -5.71, "DD-PBE0": -5.8, "r²SCAN": -5.49, "PBEsol": -5.42}, "η_in_HSE06": 0.21}, {"nucleus": "¹⁷O", "count": 1, "place_Å": "-2.75 0.66 0.01", "from_the_nearest_atom_with_the_most_spin_Å": 1.64, "neighbours": "2 Si at 1.61 to 1.64 Å", "spin_on_each_atom": {"HSE06": 0.018, "DD-PBE0": 0.018, "r²SCAN": 0.017, "PBEsol": 0.018}, "spin_in_its_sphere_in_HSE06": {"s": 0.004, "p": 0.009}, "isotropic_a_MHz": {"HSE06": -39.0, "DD-PBE0": -38.6, "r²SCAN": -37.5, "PBEsol": -39.6}, "core's_part_of_a_in_HSE06_MHz": 0.86, "axial_b_MHz": {"HSE06": -2.68, "DD-PBE0": -2.7, "r²SCAN": -2.67, "PBEsol": -2.57}, "principal_values_in_HSE06_MHz": [-44.3, -36.5, -36.1], "axis_of_b_in_HSE06": "0.90 0.00 0.43", "quadrupole_coupling_eQVzz/h_MHz": {"HSE06": -5.57, "DD-PBE0": -5.66, "r²SCAN": -5.34, "PBEsol": -5.27}, "η_in_HSE06": 0.12}, {"nucleus": "¹⁷O", "count": 1, "place_Å": "0.01 1.57 -1.15", "from_the_nearest_atom_with_the_most_spin_Å": 3.13, "neighbours": "1 P at 1.60 Å and 1 Si at 1.63 Å", "spin_on_each_atom": {"HSE06": 0.014, "DD-PBE0": 0.012, "r²SCAN": 0.014, "PBEsol": 0.018}, "spin_in_its_sphere_in_HSE06": {"s": -0.001, "p": 0.005}, "isotropic_a_MHz": {"HSE06": 8.8, "DD-PBE0": 10.7, "r²SCAN": 7.27, "PBEsol": 5.69}, "core's_part_of_a_in_HSE06_MHz": 1.11, "axial_b_MHz": {"HSE06": -3.22, "DD-PBE0": -3.22, "r²SCAN": -3.2, "PBEsol": -3.25}, "principal_values_in_HSE06_MHz": [13.5, 10.5, 2.35], "axis_of_b_in_HSE06": "-0.02 0.79 0.62", "quadrupole_coupling_eQVzz/h_MHz": {"HSE06": -7.37, "DD-PBE0": -7.52, "r²SCAN": -7.17, "PBEsol": -6.98}, "η_in_HSE06": 0.29}, {"nucleus": "¹⁷O", "count": 1, "place_Å": "1.65 0.46 0.26", "from_the_nearest_atom_with_the_most_spin_Å": 3.43, "neighbours": "1 P at 1.60 Å and 1 Si at 1.63 Å", "spin_on_each_atom": {"HSE06": 0.022, "DD-PBE0": 0.02, "r²SCAN": 0.021, "PBEsol": 0.025}, "spin_in_its_sphere_in_HSE06": {"p": 0.009}, "isotropic_a_MHz": {"HSE06": 3.62, "DD-PBE0": 4.9, "r²SCAN": 2.7, "PBEsol": 1.58}, "core's_part_of_a_in_HSE06_MHz": 1.83, "axial_b_MHz": {"HSE06": -3.55, "DD-PBE0": -3.54, "r²SCAN": -3.53, "PBEsol": -3.58}, "principal_values_in_HSE06_MHz": [8.04, 6.29, -3.47], "axis_of_b_in_HSE06": "0.07 0.83 0.55", "quadrupole_coupling_eQVzz/h_MHz": {"HSE06": -7.62, "DD-PBE0": -7.77, "r²SCAN": -7.4, "PBEsol": -7.22}, "η_in_HSE06": 0.15}], "agreement_between_methods": {"about": "Each is against HSE06. The overlap is 1 − Σ|s − s′|/Σ(|s| + |s′|) over all atoms, and is 1 where their spins are the same. The counts and the mean are over the shells above that have a principal value of 5 MHz or more in HSE06, and the mean is of the changes' sizes, in the principal value whose axis lies nearest to that of HSE06's largest.", "DD-PBE0": {"overlap_of_the_atoms'_spins": 0.99, "shells_with_the_same_sign_of_a": "8 of 8", "same_strongest_shell": true, "mean_change_in_the_largest_principal_value_percent": 6}, "r²SCAN": {"overlap_of_the_atoms'_spins": 0.99, "shells_with_the_same_sign_of_a": "8 of 8", "same_strongest_shell": true, "mean_change_in_the_largest_principal_value_percent": 6}, "PBEsol": {"overlap_of_the_atoms'_spins": 0.97, "shells_with_the_same_sign_of_a": "8 of 8", "same_strongest_shell": true, "mean_change_in_the_largest_principal_value_percent": 9}}, "host_crystal": {"space_group": "P3_221", "primitive_cell_Å": ["4.9192 0.0000 0.0000", "-2.4596 4.2602 0.0000", "0.0000 0.0000 5.4160"], "supercell_matrix": [[-2, 1, 0], [-2, -3, 0], [2, 1, 2]], "nearest_image_Å": 13}, "run_times": ["a rough start in PBEsol or PBEsol+U, an HSE06 relaxation, and the couplings in HSE06 and then in the three other methods, in VASP (143 atoms): 2,613 s on 16 vCPUs (Intel Xeon)."]}